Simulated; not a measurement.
{"formula": "CuPSe3", "space_group": "C2/m", "property": "magnetic ground state among collinear orders", "method": {"name": "r²SCAN+rVV10", "program": "dft", "known_error": "On insulators without a U in our tests, it told rightly whether a magnet has a net moment or is an antiferromagnet in 124 of 135, missed measured ordered moments by 0.4 μB on average, and gave an order to 9 of 22 that really have none. Its competing phases and elements may have used any of our builds. Put on one zero, their energies agreed within 0.13 meV per atom in nine of ten, but about one magnetic run in fifty ended in another state."}, "notes": ["The moments are spins alone, and a site's is that within a sphere whose radius is about 0.4 of its atom's shortest bond.", "A label such as Se2 counts that element's sites, in the structure's order."], "caution": "Some of these results are doubtful; see the notes after them.", "structure": {"cell": {"a": 6.427, "b": 10.425, "c": 7.234, "beta": 112.26}, "sites": [["Cu", "4g", 0, 0.1757, 0], ["P", "4i", 0.4508, 0, 0.8359], ["Se", "4i", 0.2293, 0, 0.2186], ["Se", "8j", 0.2422, 0.3245, 0.258]], "relaxed_in": "r²SCAN+rVV10", "starting_structure": "a calculated one from the Alexandria database"}, "values": {"magnetic_order": "antiferromagnetic", "kind_of_order_is_decided_in_this_method": true, "net_moment_μB_per_formula_unit": 0.0, "site_moments_μB": {"Cu": [0.25, -0.25], "Se2": [0.04, -0.04]}, "list_of_orders": [{"order": "the ground state's order (spins opposed in all of the Cu–Cu pairs at 3.57 Å, all at 3.65 Å, none at 6.88 Å and all at 7.21 Å)", "energy_meV_per_magnetic_atom": -13.5}, {"order": "spins opposed in none of the Cu–Cu pairs at 3.57 Å, all at 3.65 Å, all at 6.88 Å and all at 7.21 Å", "energy_meV_per_magnetic_atom": -11.2}, {"order": "spins opposed in half of the Cu–Cu pairs at 3.57 Å, none at 3.65 Å, half at 6.88 Å and none at 7.21 Å", "energy_meV_per_magnetic_atom": -11.1}, {"order": "spins opposed in all of the Cu–Cu pairs at 3.57 Å, all at 3.65 Å, all at 6.88 Å and none at 7.21 Å", "energy_meV_per_magnetic_atom": -11.0}, {"order": "no moments", "energy_meV_per_magnetic_atom": 0}]}, "ground_state": {"method": "r²SCAN+rVV10", "program": "dft", "energy_above_hull_meV_per_atom": 0}, "notes_on_the_results": {"notes": ["By their coarse meshes of k-points, the list's energies can be several meV off.", "Spins are opposed in all of the Cu–Cu pairs at 3.57 Å and in all at 3.66 Å. Only some starts reach its moments, and DFT often gives such a metal moments that the real one lacks, so this one's may not be real.", "This is the lowest state found from 19 collinear starts. The list's distances and energies, per Cu, are from rougher runs with fewer k-points, on the structure relaxed from parallel spins. With the two compared states relaxed and with the full k-points, this state lies 15.4 meV per Cu below the state without moments. The list leaves out further states, from −6.3 up.", "In r²SCAN+rVV10, a gap as narrow as this crystal's is often half the real one, or less."]}}